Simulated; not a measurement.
{"formula": "Hf6MnBi2", "space_group": "P-62m", "property": "magnetocrystalline anisotropy and orbital moments", "method": {"name": "r²SCAN with spin–orbit coupling, in the projected form, by second variation, summed by tetrahedra", "program": "dft", "known_error": "On 20 ferromagnetic metals in our tests, given their measured structures and orders, it had the measured easy direction for 16 and the anisotropy constant within a factor of two for 10, but another order can reverse its sign. r²SCAN has no unique form for spins that can tilt. On 60 random magnets with small cells, in the DFT code but with smearing, older PAW data and coarser k-meshes, the spin–orbit part in its multicollinear form, which we trust less, differed from the projected form's by a median of 21%, and had the other sign for 6. In the projected form, second variation came within 10% of self-consistent runs for 56 of the 58 of those that had both."}, "notes": ["With so heavy an element, second variation can be a third off a self-consistent result.", "The anisotropy is for 0 K, and includes the dipolar energy. We haven't tested the orbital moments against measurements.", "An element's sites are numbered as they come in the structure.", "The remaining notes are on the crystal's structure and ground state.", "r²SCAN can give a metal moments that are too large, or that the real one lacks, and can choose the wrong order."], "values": {"anisotropy_constant_MJ_per_m3": 1.41, "anisotropy_energy_meV_per_magnetic_atom": 1.7, "easy_axis": "c", "hard_axis": "b", "direction_is_clear_of_the_k_point_error": true, "orbital_moments_μB": {"spins along c": {"Hf1": -0.004, "Hf2": -0.02, "Mn": -0.036}, "spins along [210]": {"Hf1": -0.012, "Hf2": -0.013, "Mn": -0.045}}}, "structure": {"cell": {"a": 7.775, "c": 3.743}, "sites": [["Hf", "3f", 0.3856, 0, 0], ["Hf", "3g", 0.7629, 0, 0.5], ["Mn", "1a", 0, 0, 0], ["Bi", "2d", "1/3", "2/3", 0.5]], "relaxed_in": "r²SCAN", "starting_structure": "a calculated one from the Open Quantum Materials Database"}, "ground_state": {"method": "r²SCAN", "program": "dft", "energy_above_hull_meV_per_atom": 36, "magnetic_order": "antiferromagnetic"}, "notes_on_the_results": {"notes": ["In the calculated order, spins are parallel out to 7.49 Å, and opposed in 2/3 of the Mn–Mn pairs at 7.78 Å and in 2/3 at 8.63 Å. The real crystal's pattern can be another.", "Spin–orbit coupling is added to the collinear state by second variation. In r²SCAN the spin moments within atomic spheres are Hf1 ±0.04 and 0.00; Hf2 ±0.05; Mn ±2.72 μB.", "The easiest direction is c. Spins along [210] cost 1.73 meV per magnetic atom more, and along b, the hardest, 2.05. The barrier between the first two is K = 1.41 MJ/m³, to within about 0.09 from the k-points and how they are summed. The order has less symmetry than the crystal, and this is for the domain whose spins are reversed by the shortest step along [110] and kept by that along b.", "In meV per magnetic atom, the energy along [210] less that along c is made of +1.91 from spin–orbit coupling in second variation with smearing, −0.21 from removing the smearing and +0.03 from the dipolar fields between the atoms (without a sample's shape). Half the change in each element's spin–orbit energy is Hf +1.54, Mn +0.28, Bi +0.04. That splits what two elements cause together equally between them, and would add up to the first part if second order were exact.", "Orbital moments are means over a site's atoms, projected on orthogonalised (Löwdin) atomic orbitals, in second variation, and positive where parallel to the atom's spin.", "The dipolar part is summed over the spin density of the run without spin–orbit coupling. It leaves out each atom's field on itself, taking an atom to be all the points that lie nearest to it.", "In its projected form, r²SCAN sees the spin density only along the direction that is being tested, so a tilt of the spins away from that direction has no exchange field.", "The finest k-mesh has 1,200 points. The directions' energies are summed on it by tetrahedra, which have no smearing but converge more slowly with the k-mesh. The density, the spin and orbital moments and the elements' shares have a Gaussian smearing of 0.1 eV. The PAW data and the cutoff, of 528 eV, are the defaults of the DFT code."]}, "run_times": {"this_property": ["r²SCAN single point (18 atoms, 150 k-points, spin-polarised): 1.8 min on 16 vCPUs (Intel Xeon).", "NumPy and SciPy, dipolar sum over the spin density: 10 s on 16 vCPUs (Intel Xeon).", "r²SCAN single point with force-theorem magnetic anisotropy, continued from the converged state (18 atoms, 150 k-points, 1,200-point k-mesh for the non-self-consistent bands, spin-polarised): 23 min on 16 vCPUs (Intel Xeon).", "Together these used 6.5 vCPU-hours."]}}